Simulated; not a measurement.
{"property": "capture of carriers at a defect's level", "host": "silicon", "formula": "Si", "space_group": "Fd-3m", "defect": "Pt on a site of Si", "symbol": "Pt_Si", "level": "(0/-1)", "series": ["Capture at the levels of Pt_Si in silicon", "Capture at the (0/-1) level of Pt_Si in silicon, alone and with a neighbouring defect", "Capture at the (0/-1) level of defects on a site of Si in silicon", "Capture at the (0/-1) level of Pt on a group-IV site, in several hosts"], "method": "Every value is calculated by DFT, and not measured, in our plane-wave PAW DFT code. Each is under its method's name: the screened hybrid HSE06; DD-r²SCAN, which is r²SCAN with a share of 1/ε∞ = 0.089 of unscreened exact exchange; the middle-range hybrid HISS; or plain r²SCAN, whose gap is too narrow. The cell has 216 sites, on r²SCAN's lattice, with a shifted 2×2×2 k-mesh and smooth cutoffs centred on 330 eV (HSE06 and HISS) and 570 eV (DD-r²SCAN and r²SCAN). Each charge's start came from a search of many sites, shapes and spins in r²SCAN and HSE06, on an earlier build. HSE06 relaxed those starts. To find two states that a downhill path joins, one charge's structure is then given the other charge and relaxed. Each method relaxed both states at those spins, and followed each along the line through the minima, with closed shells kept unpolarised. Lower electronic states were searched for at both minima's structures, and not at the other points. The points take a looser SCF tolerance than the default, which moved a test's energy by under 0.2 meV. Where the carrier leaves its orbital on the defect, the difference of the two curves is extended as a straight line. Levels have Kumagai and Oba's correction (Phys. Rev. B 89, 195205), and count from that method's own band edges. Cross-sections follow Alkauskas, Yan and Van de Walle (Phys. Rev. B 90, 075202), on each method's anharmonic curves. All take HSE06's electron–phonon coupling with the bands within 26 meV of the edge, uncorrected for the cell's charge, and a point charge's Sommerfeld factor at HSE06's harmonic mean mass. That analysis is by our own code. There is no spin–orbit coupling, dispersion term, vibrational entropy or narrowing of the gap by vibrations.", "lab_check": {"result": "This kind missed most of the marks that were set before it was compared with measurements. Only its levels passed. The figures are HSE06's, mostly for Si, Ge and GaN, and no gate oxide or silicon nitride was checked.", "levels": "Passed in HSE06 and DD-r²SCAN, and missed in the other two. 55 of 57 were found, and missed by 0.13 eV on average (10% of the gap), and by up to 0.67. DD-r²SCAN's missed by 0.13, HISS's by 0.18 and r²SCAN's by 0.28. Differences within a host missed by 0.14 eV, which is 90% of their mean size, though those over 0.2 eV had the right sign in 93% of pairs. The only three in oxides (Ga₂O₃ and ZnO) were all about 0.4 eV too shallow (34 to 71% of their depth). HSE06's gaps of GaN and AlN are 8% too narrow, and the other hybrids' 5 to 16% too wide. Oxides' gaps may be further off.", "relaxation_energies": "Missed. 20 were too large by 0.17 eV on average (53% of the measured mean), as an offset and not a factor, and the other hybrids' were larger still. In GaN about 0.07 eV of that comes from how the measured ones are defined. Changes within a host were good to 28%, and those over 0.1 eV had the right sign in 96% of pairs. Ten phonon energies were 37% too low, largely as they leave out the ions beyond the cell.", "light": "Missed. All 16 energies were too low, by 0.45 eV on average (17%; DD-r²SCAN's missed by 12% and HISS's by 11%) and by up to 1.3 in ZnO, though changes over 0.2 eV within a host all had the right sign. Ten widths in GaN were within 11% on average, but their order was unreliable.", "cross_sections": "Missed badly. 30 of 44 got a value. The 16 that release under three times their relaxation energy were off by a median factor of 10, and by up to 10⁵. The other 14 were off by a median factor of about 6,000, and by up to 10¹⁰ or more, nearly all too low, as were all 7 at attractive centres.", "barriers": "Missed. The cross-sections' own had a value for only 11, which missed by 0.02 eV on average, or as much as their size. Of the 16 classical barriers on the curves, 8 were under 0.1 eV, and the rest were 0.12 to 2.3 eV. So a high barrier or a small cross-section here doesn't show that the real capture is slow."}, "known_error": "A random sample, of 69 levels of 25 defects, was repeated in HSE06 in a cell about twice as large, at one k-point. In gaps over 2 eV the levels moved by 0.3% of the gap on average, the relaxation energies by 1.5% of their mean and the barriers by 5% of theirs. In narrower gaps those were 1.3%, 7% and 27%, the last mostly in a few cases. Cross-sections typically moved under twofold, but at worst by over 10⁵ (in Ge). By the later, fuller set of those repeats, about one in nine distances between the minima, and one in seven Huang–Rhys factors, moved by 10% or more. Searching 26 crossings in all coordinates changed their barriers by about 20% of their mean, and lowered 5 by over 0.1 eV. In a small cell, VASP's HSE06 repeated 172 sums of the two relaxation energies to 0.3% of their mean in the wider gaps, and to 0.5% in the narrower. In one more it ended in another electronic state, and was 55% higher. A barrier that rests on an extended curve is rough. Searching 61 defects again, with three times the random moves, found a lower state at 7 of their 183 stable charges (4%).", "definitions": "Q is the mass-weighted distance along the straight line from the higher charge's minimum (x = 0) to the lower's (x = 1). A charge's relaxation energy is its energy at the other's structure above its own minimum. Its phonon energy is from the cell's curvature along Q about that minimum, and its Huang–Rhys factor counts the phonons in its relaxation. A barrier on the curves is the least classical energy at which the two states meet, with the carrier at its band's edge. Tunnelling or a crossing off the line can make a real activation energy far lower, and a repulsive centre's field adds to it. Marcus's is (released − λ)²/4λ, for the mean relaxation energy λ, where the two are within twofold. A capture is inverted if it releases more than the final charge's relaxation energy. Light's energies are vertical ones, between the level and that band's edge. They're given where they lie in the gap and both charges keep the carrier on the defect, and don't show that it glows. A width is at half height, for a Gaussian. It takes one vibration along the line for all those in the cell, and so is narrower than they would give wherever soft and stiff ones both take part. A cross-section is for direct capture by many phonons alone, into one final structure, and is the coefficient over √(3kT/m), with the density-of-states mass. It leaves out capture through excited or hydrogen-like states, other vibrations, Auger capture and light, so a real one can be far larger. The carrier is taken to be in its band, though many oxides trap holes by themselves. A host's atom between the sites, with an empty site beside it, has sometimes just swung aside by about 1 Å, with its bonds whole. A small v is a vacancy.", "notes_with_values_in_HSE06_unless_they_name_another_method": ["Some of these results are doubtful; see the notes after them."], "band_gap_eV": {"HSE06": 1.14, "DD-r²SCAN": 1.15, "HISS": 1.42, "r²SCAN": 0.77}, "level_above_valence_band_eV": {"HSE06": 0.89, "DD-r²SCAN": 0.86, "HISS": 1.03, "r²SCAN": 0.69}, "distance_between_the_minima_u½Å": {"HSE06": 2.49, "DD-r²SCAN": 2.36, "HISS": 2.18, "r²SCAN": 3.32}, "longest_move_of_an_atom_Å": {"HSE06": 0.15, "DD-r²SCAN": 0.15, "HISS": 0.13, "r²SCAN": 0.18}, "states": [{"charge": 0, "net_spin_μB": 0, "structure_in_HSE06": "One Pt lies on a 4-fold site of Si, with 4 Si at 2.34 to 2.35 Å.", "relaxation_energy_eV": {"HSE06": 0.14, "DD-r²SCAN": 0.13, "HISS": 0.15, "r²SCAN": 0.13}, "phonon_energy_meV": {"HSE06": 18, "DD-r²SCAN": 18, "HISS": 20, "r²SCAN": 15}, "Huang_Rhys_factor": {"HSE06": 7.8, "DD-r²SCAN": 7.2, "HISS": 7.5, "r²SCAN": 8.5}}, {"charge": -1, "net_spin_μB": 1, "structure_in_HSE06": "One Pt lies on a 4-fold site of Si, with 4 Si at 2.32 to 2.33 Å.", "relaxation_energy_eV": {"HSE06": 0.14, "DD-r²SCAN": 0.14, "HISS": 0.16, "r²SCAN": 0.1}, "phonon_energy_meV": {"HSE06": 13, "DD-r²SCAN": 13, "HISS": 15, "r²SCAN": 12}, "Huang_Rhys_factor": {"HSE06": 11.0, "DD-r²SCAN": 10.0, "HISS": 11.0, "r²SCAN": 8.4}}], "electron_capture": {"reaction": "Pt_Si(0) + e⁻ → Pt_Si(-1)", "centre": "neutral", "energy_released_eV": {"HSE06": 0.25, "DD-r²SCAN": 0.29, "HISS": 0.39, "r²SCAN": 0.08}, "barrier_rests_on_an_extended_curve_in": "HSE06, DD-r²SCAN, HISS and r²SCAN", "barrier_on_the_curves_eV": {"HSE06": 0.02, "DD-r²SCAN": 0.05, "HISS": 0.1, "r²SCAN": 0.0}, "Marcus's_barrier_eV": {"HSE06": 0.02, "DD-r²SCAN": 0.05, "HISS": 0.09, "r²SCAN": 0.0}, "emitted_light_eV": {"HSE06": 0.11, "DD-r²SCAN": 0.15, "HISS": 0.23}, "its_width_at_0_K_eV": {"DD-r²SCAN": 0.11, "HISS": 0.12}, "absorbed_light_that_frees_the_carrier_eV": {"HSE06": 0.39, "DD-r²SCAN": 0.42, "HISS": 0.53, "r²SCAN": 0.21}, "direct_multiphonon_cross_section_at_300_K_cm²": {"HSE06": 2.4e-16, "DD-r²SCAN": 1.9e-16, "HISS": 6.6e-17}, "its_range_among_the_hybrids_in_decades": 0.6, "in_HSE06": {"coupling_eV_per_u½Å": 0.01, "coupling_taken_at": "Pt_Si(0)", "Sommerfeld_factor_at_300_K": 1.0, "coefficient_at_300_K_cm³_per_s": 5.1e-09, "cross_section_cm²": {"150 K": 2.4e-16, "450 K": 2.2e-16}, "its_activation_energy_near_300_K_eV": 0.0}}, "hole_capture": {"reaction": "Pt_Si(-1) + h⁺ → Pt_Si(0)", "centre": "attractive", "energy_released_eV": {"HSE06": 0.89, "DD-r²SCAN": 0.86, "HISS": 1.03, "r²SCAN": 0.69}, "barrier_on_the_curves_eV": {"HSE06": "not found, as the level stops moving", "DD-r²SCAN": "not found, as the level stops moving", "HISS": "not found, as the level stops moving", "r²SCAN": "not found, as the level stops moving"}, "Marcus's_barrier_eV": {"HSE06": 0.98, "DD-r²SCAN": 0.96, "HISS": 1.26, "r²SCAN": 0.72}, "emitted_light_eV": {"HSE06": 0.75, "DD-r²SCAN": 0.73, "HISS": 0.89, "r²SCAN": 0.56}, "absorbed_light_that_frees_the_carrier_eV": {"HSE06": 1.03, "DD-r²SCAN": 1.0, "HISS": 1.19}, "no_cross_section": "The curves give none."}, "agreement_between_methods": {"the_level_lies": {"in the gap's upper half": "HSE06, DD-r²SCAN, HISS and r²SCAN"}, "the_electron's_capture_is": {"inverted": "HSE06, DD-r²SCAN and HISS", "not inverted": "r²SCAN"}, "the_hole's_capture_is": {"inverted": "HSE06, DD-r²SCAN, HISS and r²SCAN"}, "range_of_λ_among_the_hybrids_as_percent_of_its_mean": 13}, "atoms_in_HSE06": {"orbital_that_takes_the_carrier": "By Löwdin's projections at x = 0.5 and one k-point, which can make like atoms differ, it has 18% on Si4 (mostly p), 16% on Pt1 (mostly d) and 14% on Si3 (mostly p), and 8% on the half of the atoms that is furthest from the defect.", "bonds_and_near_distances_that_change_most_Å_from_0_to_-1": ["Si1–Si5 2.419 → 2.378", "Si2–Si6 2.419 → 2.378", "Si9–Si1 2.342 → 2.378", "Si2–Si8 2.344 → 2.378", "Si3–Si7 2.408 → 2.374", "Si10–Si4 2.408 → 2.374"], "columns": "atom | place at x = 0, in Å from the defect's middle | move to x = 1, in Å | moments at x = 0 and 1, in μB", "nearest_atoms": ["Pt1 | 0.00 0.00 0.00 | 0.00 0.03 0.00 | 0.00 0.25", "Si1 | 1.54 1.14 -1.34 | -0.09 -0.05 -0.12 | 0.00 0.03", "Si2 | -1.54 1.14 1.34 | 0.08 -0.05 0.12 | 0.00 0.03", "Si3 | -1.42 -1.40 -1.23 | 0.09 0.05 -0.10 | 0.00 0.12", "Si4 | 1.42 -1.40 1.24 | -0.09 0.05 0.10 | 0.00 0.11", "Si5 | 0.03 2.51 -2.64 | 0.01 0.03 -0.07 | 0.00 0.02", "Si6 | -0.04 2.51 2.65 | -0.01 0.03 0.07 | 0.00 0.02", "Si7 | -0.01 -2.76 -2.63 | 0.00 -0.02 -0.06 | 0.00 0.01", "Si8 | -2.78 2.61 0.01 | 0.08 -0.07 0.04 | 0.00 0.02", "Si9 | 2.79 2.61 0.00 | -0.08 -0.07 -0.04 | 0.00 0.02", "Si10 | 0.01 -2.76 2.64 | 0.00 -0.02 0.06 | 0.00 0.01"]}, "curves_in_HSE06": {"columns": "x | Q in u½Å | the cell's energy in eV above its own minimum, of Pt_Si(0) | of Pt_Si(-1). Brackets mark a point that the curve leaves out, as one charge's electrons are changing their state there or before it, and a dash one that wasn't obtained.", "points": ["-2.97 | -7.40 | 2.597 | –", "-2.20 | -5.49 | 1.403 | –", "-1.48 | -3.69 | 0.614 | –", "-0.80 | -2.00 | 0.172 | (0.299)", "0.00 | 0.00 | 0.000 | 0.145", "0.25 | 0.62 | 0.015 | 0.074", "0.50 | 1.25 | 0.053 | 0.030", "0.75 | 1.87 | 0.103 | 0.007", "1.00 | 2.49 | (0.140) | 0.000", "2.10 | 5.24 | (0.250) | 0.207", "2.79 | 6.97 | (0.580) | 0.629", "3.57 | 8.91 | – | 1.400", "4.43 | 11.04 | – | 2.589"]}, "repeats": {"HSE06_in_64_sites_at_one_k_point": {"note": "An atom ended 0.3 Å from its start.", "level_above_valence_band_eV": 1.03, "distance_u½Å": 1.39, "relaxation_energies_eV": [0.12, 0.12], "barriers_eV": {"electron": 0.0, "hole": 1.89}, "sum_of_that_cell's_own_two_relaxation_energies_at_those_structures_eV": {"HSE06 in our DFT code": 0.239, "HSE06 in VASP 6.6.1, at 600 eV": 0.247, "the RPA on HSE06's orbitals, in our DFT code, for which one k-point is rough, above all in a narrow gap": 0.147}}, "HSE06_in_512_sites_at_one_k_point": {"level_above_valence_band_eV": 0.89, "distance_u½Å": 2.38, "relaxation_energies_eV": [0.13, 0.14], "barriers_eV": {"electron": 0.03, "hole": "not found, as the level stops moving"}, "cross_sections_at_300_K_cm²": {"electron": 8.3e-16}}}, "host_crystal": {"primitive_cell_Å": ["0.0000 2.7221 -2.7221", "-2.7221 -2.7221 0.0000", "0.0000 2.7221 2.7221"], "supercell_matrix": [[-3, -6, -3], [-3, 0, 3], [-3, 0, -3]], "nearest_image_Å": 16.3, "means_over_directions_in_HSE06": {"optical_permittivity": 11.22, "static_permittivity": 11.2}, "masses_of_one_band_and_valley_in_HSE06": {"electron": {"density_of_states": 0.32, "harmonic_mean": 0.26}, "hole": {"density_of_states": 0.57, "harmonic_mean": 0.22}}}, "notes_on_the_results": {"notes_with_values_in_HSE06_unless_they_name_another_method": ["In the search for starts Pt_Si(0) had another spin within 0.1 eV, so its spin is undecided.", "The search's lowest Pt_Si(-1) in HSE06 had three unpaired electrons. A distorted one with a single unpaired electron was chosen by hand instead, as the likelier real state.", "In HSE06, DD-r²SCAN, HISS and r²SCAN the level stops moving along the line before it reaches the valence band. An excited state, which an extended curve may follow, or other motions could still take it there, so this doesn't show that holes are captured slowly.", "In HSE06, DD-r²SCAN and HISS the curves leave out one or more points at or between the minima, from where the energy or slope breaks from their trend, so barriers beyond that are less sure.", "In r²SCAN the carrier changes its orbital on the defect between the minima. The curves keep to one orbital, so barriers beyond that change are less sure."]}, "run_times": ["HSE06 relaxation and search for lower electronic states in our DFT code, 3 runs (216 atoms): 54 to 57 s each on one H200.", "HSE06 in our DFT code: both charges' relaxations, the points of both curves, and the searches for lower electronic states, 3 runs (64 to 512 atoms): 55 to 733 s each on one H200.", "HSE06 relaxation of the perfect supercell, and band edges in the primitive cell, in our DFT code (216 atoms): 14 s on one H100.", "HSE06 electron–phonon couplings with the band edges in our DFT code, 2 runs (216 to 512 atoms): 235 to 854 s each on one H200.", "DD-r²SCAN in our DFT code: both charges' relaxations, the points of both curves, and the searches for lower electronic states (216 atoms): 900 s on one H200.", "DD-r²SCAN relaxation of the perfect supercell, and band edges in the primitive cell, in our DFT code (216 atoms): 26 s on one H200.", "HISS in our DFT code: both charges' relaxations, the points of both curves, and the searches for lower electronic states (216 atoms): 328 s on one H200.", "HISS relaxation of the perfect supercell, and band edges in the primitive cell, in our DFT code (216 atoms): 37 s on one H200.", "r²SCAN in our DFT code: both charges' relaxations, the points of both curves, and the searches for lower electronic states (216 atoms): 2,883 s on 32 vCPUs (AMD EPYC).", "r²SCAN relaxation of the perfect supercell, and band edges in the primitive cell, in our DFT code (216 atoms): 57 s on 32 vCPUs (AMD EPYC).", "HSE06 relaxation of the perfect supercell, and band edges in the primitive cell, in our DFT code, 2 runs (64 to 512 atoms): 10 to 18 s each on one H200.", "HSE06 search for the two states' crossing in all coordinates, in our DFT code (216 atoms): 3,213 s on one H100.", "HSE06 search for the two states' crossing in all coordinates, in our DFT code (216 atoms): 3,623 s on one H200.", "two points in the RPA on HSE06's orbitals in our DFT code, in the small cell, 2 runs (64 atoms): 179 to 254 s each on one H200."]}